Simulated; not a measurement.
{"formula": "Ca2NbWO6", "space_group": "P2_1/c", "property": "magnetic ground state among collinear orders", "method": {"name": "r²SCAN+U (U = 3 eV on W)", "program": "dft", "known_error": "On oxides and halides with a U in our tests, it told rightly whether a magnet has a net moment or is an antiferromagnet in 158 of 184, missed measured ordered moments by 0.3 μB on average, and gave an order to 10 of 11 that really have none. Its competing phases and elements may have used one too. Put on one zero, their energies agreed within 0.13 meV per atom in nine of ten, but about one magnetic run in fifty ended in another state."}, "notes": ["The moments are spins alone, and a site's is that within a sphere whose radius is about 0.4 of its atom's shortest bond. That holds only a third to three quarters of a 4d or 5d ion's spin.", "The values with spin–orbit coupling rest on a further run, with no atom moved and the spins started along c. All the others leave it out.", "The gap in r²SCAN+U may be too narrow, but a U on Mo or W can also open a gap in a crystal that is really a metal.", "The magnetic orders were compared without spin–orbit coupling, which is strong on W, and can change which is lowest."], "caution": "Some of these results are doubtful; see the notes after them.", "values": {"magnetic_order": "antiferromagnetic", "kind_of_order_is_decided_in_this_method": true, "net_moment_μB_per_formula_unit": 0.0, "site_moments_μB": {"Nb": [0.04, -0.04], "W": [1.38, -1.38]}, "with_spin_orbit": {"sizes_of_spin_moments_μB": {"W": 1.35}}, "without_it_on_the_same_k_points": {"sizes_of_spin_moments_μB": {"W": 1.38}}, "list_of_orders": [{"order": "the ground state's order (spins opposed in none of the W–W pairs at 5.48 Å, all at 5.56 Å and none at 5.69 Å)", "energy_meV_per_magnetic_atom": -36}, {"order": "spins opposed in none of the W–W pairs at 5.48 Å, half at 5.56 Å and all at 5.69 Å", "energy_meV_per_magnetic_atom": -36}, {"order": "spins opposed in all of the W–W pairs at 5.48 Å, half at 5.56 Å and all at 5.69 Å", "energy_meV_per_magnetic_atom": -35}, {"order": "spins opposed in all of the W–W pairs at 5.48 Å, none at 5.56 Å and none at 5.69 Å", "energy_meV_per_magnetic_atom": -31}, {"order": "parallel spins", "energy_meV_per_magnetic_atom": 0}]}, "structure": {"cell": {"a": 5.48, "b": 5.682, "c": 9.602, "beta": 125.04}, "sites": [["Ca", "4e", 0.2401, 0.0526, 0.7523], ["Nb", "2a", 0, 0, 0], ["W", "2d", 0.5, 0, 0.5], ["O", "4e", 0.1364, 0.2109, 0.4452], ["O", "4e", 0.2485, 0.6935, 0.4538], ["O", "4e", 0.3403, 0.0368, 0.243]], "relaxed_in": "r²SCAN+U (U = 3 eV on W)", "starting_structure": "a guess, made by putting other elements into a known structure and scaling its cell"}, "ground_state": {"method": "r²SCAN+U", "program": "dft", "energy_above_hull_meV_per_atom": 63}, "notes_on_the_results": {"notes": ["By their coarse meshes of k-points, the list's energies can be several meV off.", "The lowest calculated mixture of competing phases rests on the fitted energy of W, with which that metal's compounds are usually off by 0.1 eV for each of its atoms, and seldom by over 0.3. Alloys and other metal-rich compounds of W are left out in r²SCAN+U, and one of them might lower the mixture.", "Spins are parallel out to 5.48 Å, and opposed in all of the W–W pairs at 5.56 Å and in all at 5.58 Å. The spins form alternating (001) layers, 3.9 Å apart.", "This is the lowest state found from nine collinear starts. The list's distances and energies, per W, are from rougher runs with fewer k-points, on the structure relaxed from parallel spins. With the two compared states relaxed and with the full k-points, this state lies 39 meV per W below parallel spins. In rougher runs, whose k-points may differ, another magnetic order has nearly the lowest one's energy, and a gap in r²SCAN+U that is about 0.4 eV wider. The list leaves out further states, from −30 up.", "By our own fit to the orders' energies, the couplings compete. So a non-collinear order, which this search leaves out, is likely to be lower."]}}